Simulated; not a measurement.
{"formula": "CsYZnBr6", "space_group": "P312", "property": "refractive index and optical absorption", "method": {"name": "r²SCAN+rVV10 by independent particles, moved to HSE06's gap, without excitons, local fields, phonons or spin–orbit coupling", "program": "dft", "known_error": "In our tests on 54 crystals with direct gaps over 1.2 eV, it missed the refractive index measured below the gap by 3% on average, while Abbe numbers were about a quarter too high, and absorption near the edge was often only half the measured."}, "notes": ["The onsets rest on HSE06's gap, which is too narrow in such halides, and leave out excitons, which lower a real edge and so take back part of that error. In our tests on five, that gap lay from 1.5 eV under the measured edge of absorption to 0.3 above it.", "The remaining notes are on the crystal's structure and ground state.", "The gap of a halide in r²SCAN+rVV10 is typically 25 to 35% too narrow, by our tests."], "caution": "Some of these results are doubtful; see the notes after them.", "structure": {"cell": {"a": 6.962, "c": 8.094}, "sites": [["Cs", "1a", 0, 0, 0], ["Y", "1d", "1/3", "2/3", 0.5], ["Zn", "1f", "2/3", "1/3", 0.5], ["Br", "6l", 0.3745, 0.0181, 0.692]], "relaxed_in": "r²SCAN+rVV10", "starting_structure": "a calculated one from the Alexandria database"}, "values": {"refractive_index_at_long_wavelengths": 1.76, "electronic_permittivity": 3.11, "refractive_index_at_589_nm": 1.8, "refractive_index_at_589_nm_by_polarisation": {"across c": 1.81, "along c": 1.79}, "birefringence_at_long_wavelengths": 0.02, "birefringence_at_589_nm": 0.025, "abbe_number": 28, "onset_of_direct_absorption_at_1_per_μm_eV": 4.75, "onset_above_band_gap_eV": 0.06, "onset_of_direct_absorption_at_10_per_μm_eV": 5.09, "direct_absorption_at_589_nm_per_μm": 0, "efficiency_of_an_ideal_solar_cell_0.5_μm_thick_by_direct_absorption_percent": 0.0}, "ground_state": {"method": "r²SCAN+rVV10", "program": "dft", "energy_above_hull_meV_per_atom": 68, "magnetic_order": "none"}, "notes_on_the_results": {"notes": ["Every transition is moved up by 0.75 eV, which makes the least direct gap 4.70 eV, as in HSE06. That is also its band gap, to within 0.02 eV.", "The transition across r²SCAN+rVV10's least direct gap, at Γ, is weak: its Kane energy 2|p|²/m is 0.94 eV, as a mean over polarisations (1.4 across c and 0.00 along c). That is summed over the 2 transitions within about 0.03 eV of the lowest. The first transition at that point whose mean Kane energy is 1 eV or more lies 0.19 eV higher.", "Some polarisation reaches 1 per μm at 4.73 eV, and at 5.05 eV all of them do, a spread of 0.32 eV. By axis, it is first reached at 4.73 eV across c and 5.05 eV along c.", "Up to 12 eV, the mean ε₂, smoothed by 0.1 eV, has peaks of 1.9 at 5.4 eV, 2.5 at 6.4 eV, 3.9 at 7.4 eV and 4.8 at 8.6 eV.", "Spin–orbit coupling, which is left out, narrows the least direct gap by 0.16 eV, and may move the onsets by as much."]}, "run_times": {"this_property": ["HSE06 single point with band energies (9 atoms, 3×3×3 k-mesh, bands at 5 k-points): 47 s on 16 vCPUs (Intel Xeon).", "r²SCAN+rVV10 single point with independent-particle optics (9 atoms, 4×4×4 k-mesh, 100 bands, k·p interpolation between the k-points): 65 s on 4 vCPUs (Intel Xeon).", "r²SCAN+rVV10 single point with independent-particle optics (9 atoms, 4×4×4 k-mesh, 1 k-point for the optics, 32 empty bands): 43 s on 4 vCPUs (Intel Xeon).", "Together these used 20 vCPU-minutes."]}}